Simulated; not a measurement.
{"material": "Pm-3m TiIr₃(111) on P6/mmm LaZn₅(0001)", "family": "joints between two conductors", "design": {"substrate": "LaZn5", "film": "TiIr3", "fit": 1}, "method": "One abrupt interface between two stoichiometric slabs in vacuum, at 0 K, with the film strained to the substrate. Each crystal was relaxed beforehand in r²SCAN+rVV10 in VASP. The learned potential PET-MAD ranked its faces and endings, and with D3 chose the arrangement, and but for a ferromagnet set the film's thinning and inner displacements and each slab's far face, which DFT holds as they are. r²SCAN+rVV10 in our DFT code (PAW, 480 eV, dipole correction) relaxed up to 6 Å on each side of the interface, and the same atoms of each slab alone, for up to three pairs of endings. The values are those of the pair with the highest work of separation less what its two cuts cost in the potential.", "check_against_measurements": {"summary": "The works were compared with published values for 30 pairs. The 6 pairs of solid elements, whose values rest on estimated surface energies, were 0.27 J/m² off (root mean square), but the 24 of a metal on a carbide, nitride or boride, mostly measured as liquid drops and then raised by 28% (the median by which the solid metals' calculated surface energies exceed their liquids' measured surface tensions), were 1.3 J/m² too high on average, and their differences hardly beat predicting none (1.15 against 1.26 J/m²). The work functions of 41 faces, nearly all of elements, were 0.31 eV off, and 0.11 eV too low on average. Works between other compounds, and the distance, are unchecked. About a fifth of the library was added after this comparison: most of its magnets, ordered alloys and semimetals, every crystal of over 24 atoms, and those with Pr, Nd or a noble gas.", "properties": {"work of separation": {"bar": "missed, with an error in a change of 1.18 J/m², against a bar of 0.45 and 1.44 for predicting no change", "least_change_taken_as_resolved": "1.45 J/m²"}, "contact potential": {"bar": "missed, with an error in a change of 0.41 eV, against a bar of 0.30 and 0.82 for predicting no change", "least_change_taken_as_resolved": "0.45 eV"}}}, "known_limit": "Where a line on other endings gives only their values, their warnings weren't printed. Such an ending may have a field, charge in its bands, next to no gap or rearranged atoms, as about half of those in a test of junctions did.", "warnings": ["Nothing tests whether the two crystals would react, or whether this interface could be grown. Other faces, endings or oxygen contents can give very different values."], "substrate": {"formula": "LaZn5", "space_group": "P6/mmm", "lattice_lengths_A": [5.41, 5.41, 4.183], "face": "(0001)", "cells_in_the_ending": 1, "outer_planes_before_relaxing": "Zn₃, LaZn₂ at 2.1 Å", "bare_work_function_eV": 4.72}, "film": {"formula": "TiIr3", "space_group": "Pm-3m", "lattice_lengths_A": [3.841, 3.841, 3.841], "face": "(111)", "cells_in_the_ending": 1, "outer_planes_before_relaxing": "TiIr₃, TiIr₃ at 2.2 Å", "bare_work_function_eV": 5.13}, "fit": "1 cell of TiIr₃(111) on 1 of LaZn₅(0001), with [1-10] along [11-20], in 25.3 Å² and 42 atoms; the film is strained by −0.4% and −0.4% in the plane and +0.3% along its normal", "values": {"work_of_separation_J_per_m2": 4.2, "shortest_distance_across_A": 2.58, "contact_potential_eV": 0.42}, "standard_errors": {"work_of_separation_J_per_m2": 0.17, "contact_potential_eV": 0.47, "shortest_distance_across_A": 0.01}, "definitions": {"work_of_separation_J_per_m2": "The energy to part the interface into two relaxed slabs, with the film still strained.", "shortest_distance_across_A": "The shortest distance between an atom of the substrate and one of the film.", "contact_potential_eV": "The film's work function less the substrate's, on the bare faces that join.", "standard_errors": "Rough allowances for tied endings, a field in a slab or charge in r²SCAN's bands. They aren't statistical, and leave out the method's own error."}, "search": ["the learned potential PET-MAD, with D3's dispersion, relaxed 32 placings of 2 pairs of endings, and has a work of separation of 4.29 J/m² for this one", "LaZn₅ ends, before relaxing and in one cell of its face, in Zn₃, LaZn₂ at 2.1 Å", "TiIr₃ ends, before relaxing and in one cell of its face, in TiIr₃, TiIr₃ at 2.2 Å"], "other_endings": ["in the same DFT with LaZn₅ ending in LaZn₂, Zn₃ at 2.1 Å, which ranks 0.35 J/m² behind: contact potential +1.35 eV and work of separation 3.86 J/m²", "another pair of endings ties with the first, in this ranking or in the potential's alone, so its values could have come first"], "bonding": "shortest distance across 2.58 Å (Ir–Zn, the film's atom first); contacts within 1.17 times their covalent radii and 0.7 Å of both atoms' shortest: Ir–Zn 23.7 per nm² at 2.58–2.59 Å, Ti–Zn 11.8 per nm² at 2.77 Å", "structure": {"cell_A": [[5.41, 0.0, 0.0], [-2.705, 4.685, 0.0], [0.0, 0.0, 38.4]], "symbols": "La Zn Zn Zn Zn Zn La Zn Zn Zn Zn Zn La Zn Zn Zn Zn Zn Ti Ir Ir Ir Ti Ir Ir Ir Ti Ir Ir Ir Ti Ir Ir Ir Ti Ir Ir Ir Ti Ir Ir Ir", "substrate_atoms": 18, "positions_from_the_learned_potential_A": [[0.0, 0.0, 7.47], [0.0, 3.12, 7.46], [2.71, 1.57, 7.46], [-1.35, 2.34, 9.55], [-0.01, 4.68, 9.55], [1.35, 2.34, 9.55], [-0.0, 0.0, 11.66], [0.0, 3.12, 11.65], [2.7, 1.56, 11.65], [-1.35, 2.34, 13.72], [0.0, 4.68, 13.72], [1.35, 2.35, 13.72], [5.41, 0.0, 15.92], [-0.0, 3.12, 15.77], [2.7, 1.56, 15.74], [4.04, 2.33, 17.79], [2.7, 0.01, 17.79], [1.36, 2.34, 17.8], [2.7, 4.68, 30.84], [4.04, 2.33, 30.94], [1.36, 2.33, 30.94], [2.7, 0.01, 30.94], [2.69, 1.56, 28.82], [1.34, 3.9, 28.76], [-1.36, 3.9, 28.76], [-0.01, 1.56, 28.76], [-0.01, 3.12, 26.54], [1.35, 0.78, 26.54], [4.05, 0.78, 26.54], [2.7, 3.12, 26.54], [2.7, 4.68, 24.38], [4.05, 2.34, 24.31], [1.35, 2.34, 24.31], [2.7, 0.0, 24.32], [2.7, 1.56, 21.97], [1.36, 3.91, 22.12], [-1.37, 3.91, 22.12], [-0.0, 1.54, 22.12], [-0.0, 3.12, 20.08], [1.33, 0.76, 19.86], [4.08, 0.76, 19.86], [2.7, 3.14, 19.86]], "relaxed_positions_A": [[0.0, 0.0, 7.47], [0.0, 3.12, 7.46], [2.71, 1.57, 7.46], [-1.35, 2.34, 9.55], [-0.01, 4.68, 9.55], [1.35, 2.34, 9.55], [-0.0, 0.0, 11.66], [0.0, 3.12, 11.65], [2.7, 1.56, 11.65], [-1.35, 2.34, 13.74], [0.0, 4.68, 13.74], [1.35, 2.34, 13.74], [5.41, -0.0, 15.97], [-0.0, 3.12, 15.8], [2.71, 1.56, 15.77], [4.04, 2.33, 17.85], [2.71, 0.02, 17.85], [1.37, 2.33, 17.85], [2.69, 4.69, 30.89], [4.03, 2.34, 30.99], [1.35, 2.34, 30.99], [2.69, 0.02, 30.99], [2.68, 1.57, 28.87], [1.33, 3.91, 28.81], [-1.37, 3.91, 28.81], [-0.02, 1.57, 28.81], [-0.02, 3.13, 26.59], [1.34, 0.79, 26.59], [4.04, 0.79, 26.59], [2.69, 3.13, 26.59], [2.69, 4.69, 24.41], [4.04, 2.34, 24.37], [1.34, 2.34, 24.36], [2.69, 0.01, 24.37], [2.69, 1.56, 22.01], [1.35, 3.91, 22.17], [-1.36, 3.9, 22.17], [-0.01, 1.56, 22.17], [0.0, 3.12, 20.12], [1.32, 0.76, 19.9], [4.08, 0.76, 19.92], [2.7, 3.15, 19.9]], "largest_force_eV_per_A": 0.013}, "run_times": ["structure search with the learned potential PET-MAD and D3 (42 atoms): 142 s on 16 vCPUs (AMD EPYC).", "r²SCAN+rVV10 relaxation of a slab in our DFT code, 5 runs (18 to 42 atoms): 21 to 116 s each on 16 vCPUs (AMD EPYC, Intel Xeon).", "r²SCAN+rVV10 single point of a slab in our DFT code, 5 runs (18 to 42 atoms): 35 to 191 s each on 16 vCPUs (AMD EPYC, Intel Xeon)."]}